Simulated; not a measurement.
{"formula": "Cs7Fe4Te8", "space_group": "Cc", "property": "relaxed structure and formation energy", "method": {"name": "r²SCAN+rVV10", "program": "dft"}, "notes": ["DFT took every step of the relaxation. No distortion of lower symmetry was looked for, except any that an order of spins or orbitals brings, so the crystal may be unstable against one.", "The values with spin–orbit coupling rest on a further run, with no atom moved and the spins started along c. All the others leave it out.", "The hull is built from a list of measured and predicted phases of these elements, in the same method. Most of those were relaxed by a learned potential and then loosely by DFT, which in a few left the potential's cell as it was.", "In our tests the cohesive energies of 22 transition metals missed by 0.4 eV per atom on average, and a compound carries its elements' errors in proportion.", "A label such as Cs1 counts that element's sites, in the structure's order.", "The formation energy is relative to bcc Cs, ferromagnetic bcc Fe and trigonal Te.", "r²SCAN's large moments can open a gap in a chalcogenide or pnictide of Fe, Co or Ni that is really a metal, as FeSe is, though a real gap may also be over twice as wide.", "r²SCAN+rVV10 can choose the wrong magnetic order, or give one to a crystal that really has none."], "structure": {"cell": {"a": 20.54, "b": 9.295, "c": 18.146, "beta": 117.91}, "sites": [["Cs", "4a", 0, 0.2326, 0], ["Cs", "4a", 0.0026, 0.2514, 0.2529], ["Cs", "4a", 0.0202, 0.2497, 0.5272], ["Cs", "4a", 0.021, 0.2546, 0.7795], ["Cs", "4a", 0.265, 0.2594, 0.6402], ["Cs", "4a", 0.2663, 0.2469, 0.8815], ["Cs", "4a", 0.2687, 0.2339, 0.4095], ["Fe", "4a", 0.2037, 0.3523, 0.1709], ["Fe", "4a", 0.2153, 0.1307, 0.0624], ["Fe", "4a", 0.3163, 0.3297, 0.1145], ["Fe", "4a", 0.318, 0.1314, 0.2162], ["Te", "4a", 0.1259, 0.03, 0.4387], ["Te", "4a", 0.1269, 0.4931, 0.712], ["Te", "4a", 0.1766, 0.402, 0.018], ["Te", "4a", 0.1794, 0.0825, 0.1838], ["Te", "4a", 0.3425, 0.4031, 0.2678], ["Te", "4a", 0.3534, 0.0625, 0.0958], ["Te", "4a", 0.3963, 0.4969, 0.074], ["Te", "4a", 0.402, 0.0271, 0.8433]], "relaxed_in": "r²SCAN+rVV10", "before_relaxation": {"source": "a measured one from the Crystallography Open Database", "space_group": "C2/c", "cell": {"a": 20.569, "b": 9.306, "c": 18.235, "beta": 117.48}, "sites": [["Cs", "4e", 0, 0.2387, 0.25], ["Cs", "8f", 0.0021, 0.249, 0.4878], ["Cs", "8f", 0.2398, 0.244, 0.1121], ["Cs", "8f", 0.242, 0.2547, 0.3629], ["Fe", "8f", 0.0551, 0.1525, 0.7232], ["Fe", "8f", 0.0555, 0.369, 0.8335], ["Te", "8f", 0.0833, 0.4238, 0.7077], ["Te", "8f", 0.0844, 0.0971, 0.8781], ["Te", "8f", 0.135, 0.0072, 0.1831], ["Te", "8f", 0.139, 0.4698, 0.4543]]}}, "values": {"formation_energy_eV_per_atom": -0.87, "energy_above_hull_meV_per_atom": 0, "cohesive_energy_eV_per_atom": 3.25, "band_gap_eV": 0.85, "gap_is_direct": false, "least_direct_gap_eV": 0.87, "density_g_per_cm3": 4.72, "volume_Å3_per_atom": 40.28, "magnetic_order": "antiferromagnetic", "kind_of_order_is_decided_in_this_method": true, "net_moment_μB_per_formula_unit": 0.0, "formation_energy_with_spin_orbit_eV_per_atom": -0.866, "band_gap_with_spin_orbit_eV": 0.78, "dimensions_of_bonding": 3, "is_polar": true, "nearest_neighbours_Å": {"Fe–Te": 2.49, "Fe–Fe": 2.59, "Cs–Te": 3.69}, "neighbours": {"Cs1 and Cs7": "7 Te at 3.72 to 4.33 Å, 2 Fe at 4.03 to 4.19 Å and 2 Cs at 4.22 to 4.25 Å [more Te from 4.73 Å]", "Cs2": "7 Te at 3.74 to 4.71 Å and 6 Cs at 4.32 to 4.84 Å [1 more Te at 5.49 Å]", "Cs3": "7 Te (4 at 3.71 to 3.84 and 3 at 4.43 to 4.62 Å) and 4 Cs at 4.45 to 4.61 Å [1 more Te at 5.46 Å]", "Cs4": "7 Te at 3.69 to 4.23 Å, 2 Fe at 3.92 and 3.93 Å and 1 Cs at 4.22 Å", "Cs5": "8 Te at 3.78 to 4.23 Å, 4 Fe at 3.85 to 4.05 Å and 4 Cs at 4.23 to 4.45 Å [distorted CsTe₈ triangular dodecahedron]", "Cs6": "8 Te at 3.77 to 4.51 Å, 2 Fe at 3.93 and 4.03 Å and 4 Cs at 4.37 to 4.61 Å", "Fe1": "4 Te (1 at 2.49, 1 at 2.59 and 2 at 2.60 Å) and 3 Fe (1 at 2.93 and 2 at 2.94 Å) [FeTe₄ tetrahedron]", "Fe2 and Fe4": "3 Fe (2 at 2.59 to 2.60 and 1 at 2.93 to 2.94 Å) and 4 Te at 2.60 to 2.69 Å [FeTe₄ tetrahedron, angles 104 to 117°]", "Fe3": "2 Fe at 2.60 Å and 4 Te at 2.60 to 2.67 Å [FeTe₄ tetrahedron, angles 105 to 116°]", "Te1, Te2, Te7 and Te8": "1 Fe at 2.49 to 2.60 Å and 7 Cs at 3.69 to 4.34 Å", "Te3 and Te5": "3 Fe at 2.60 to 2.66 Å and 6 Cs at 3.78 to 4.73 Å", "Te4": "3 Fe (1 at 2.59, 1 at 2.66 and 1 at 2.67 Å) and 6 Cs (3 at 3.88 to 3.89 and 3 at 4.41 to 4.64 Å)", "Te6": "3 Fe (1 at 2.67, 1 at 2.68 and 1 at 2.69 Å) and 6 Cs at 3.78 to 4.51 Å"}, "lowest_mixture_of_other_formulas": [{"formula": "Cs3FeTe3", "space_group": "Cmce", "share_of_atoms": 0.737, "formation_energy_eV_per_atom": -0.954, "structure_is_by_analogy": true}, {"formula": "CsFeTe2", "space_group": "C2/m", "share_of_atoms": 0.21, "formation_energy_eV_per_atom": -0.674, "structure_is_from": "our own calculations"}, {"formula": "Fe", "share_of_atoms": 0.053}], "energy_above_that_mixture_meV_per_atom": -25}, "measured": ["Measured at an unlisted temperature, in space group C2/c: a = 20.569 Å, b = 9.306 Å, c = 18.235 Å and β = 117.48° (Acta Crystallographica B 39, 235, 1983; COD 2106895). The relaxed volume is 1.1% smaller. The relaxed crystal is less symmetric than the measured one: its cell's shape differs by strains of up to 0.6%, and its atoms are displaced by up to 0.22 Å.", "Measured on Cs7Fe4Te8 (C2/c): volume 40.75 Å³/atom (diffraction)."], "notes_on_the_results": {"notes": ["The crystal's relaxation began in space group C2/c with 38 atoms in the primitive cell, and didn't keep that symmetry.", "Through its 4 Te, each Fe shares edges with 3 Fe. That count leaves out Cs.", "Another structure of this formula, one from our own calculations in space group R3m, lies 10 meV per atom above the crystal.", "The band gap is indirect, from Γ to the zone-boundary point k = (0.5, 0.5, 0). The least direct gap lies at the zone-boundary point k = (0.5, 0.5, 0). Here k is in the reciprocal axes of the conventional cell."], "on_the_method": {"known_error": "On compounds with a large volume per atom in our tests, it missed measured formation enthalpies by 0.06 eV per atom and volumes by 1.7% on average. Its competing phases and elements may have used any of our builds. Put on one zero, their energies agreed within 0.13 meV per atom in nine of ten, but about one magnetic run in fifty ended in another state."}}, "run_times": {"relaxation_and_ground_state": ["The learned potential PET-OMat, first guess at the structure, which DFT may not use (38 atoms): 12 s on 4 vCPUs (AMD EPYC).", "r²SCAN+rVV10 single point, 106 runs: from 8 s (38 atoms, 12 k-points, light settings) to 4.8 min (38 atoms, 12 k-points, spin-polarised, light settings) on 16 vCPUs, summing to 1.9 h.", "r²SCAN+rVV10 relaxation, 25 runs (spin-polarised): from 45 s (38 atoms, 30 k-points, 2 steps) to 9.1 min (38 atoms, 30 k-points, 11 steps) on 16 vCPUs, summing to 60 min.", "r²SCAN+rVV10 single point, 17 runs (spin-polarised, light settings): from 66 s to 21 min (both of those: 38 atoms, 12 k-points) on 16 vCPUs, summing to 2.1 h.", "r²SCAN+rVV10 single point with band energies, 3 runs (38 atoms, spin-polarised): from 64 s (12 k-points, bands at 13 k-points) to 6.6 min (30 k-points, bands at 90 k-points) on 16 vCPUs (AMD EPYC), summing to 13 min.", "r²SCAN+rVV10+SOC single point with band energies (38 atoms, 12 k-points, bands at 13 k-points): 4.7 min on 16 vCPUs (AMD EPYC).", "Together these used 85 vCPU-hours."]}}